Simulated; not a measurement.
{"formula": "Ac3Nb2N5S2", "space_group": "I4/mmm", "property": "relaxed structure and formation energy", "method": {"name": "r²SCAN", "program": "dft", "known_error": "On compounds other than oxides and halides in our tests, it missed measured formation enthalpies by 0.06 eV per atom and volumes by 1.6% on average."}, "notes": ["A learned potential took the relaxation's first steps, and DFT finished it. No distortion of lower symmetry was looked for, except any that an order of spins or orbitals brings, so the crystal may be unstable against one.", "The values with spin–orbit coupling rest on a further run, with no atom moved. All the others leave it out.", "The hull is built from a list of measured and predicted phases of these elements, in the same method. Most of those were relaxed by a learned potential and then loosely by DFT, which in a few left the potential's cell as it was.", "In our tests the cohesive energies of 22 transition metals missed by 0.4 eV per atom on average, and a compound carries its elements' errors in proportion.", "A label such as Ac1 counts that element's sites, in the structure's order.", "Our list of phases has no other structure of this formula, so none was compared.", "Actinium has no stable isotope, so this crystal is radioactive."], "caution": "Some of these results are doubtful; see the notes after them.", "values": {"formation_energy_eV_per_atom": -1.78, "energy_above_hull_meV_per_atom": 0, "cohesive_energy_eV_per_atom": 6.22, "band_gap_eV": 0.24, "gap_is_direct": false, "least_direct_gap_eV": 0.46, "density_g_per_cm3": 8.04, "volume_Å3_per_atom": 17.23, "magnetic_order": "none", "formation_energy_with_spin_orbit_eV_per_atom": -1.775, "band_gap_with_spin_orbit_eV": 0.24, "least_direct_gap_with_spin_orbit_eV": 0.39, "dimensions_of_bonding": 3, "is_polar": false, "nearest_neighbours_Å": {"Nb–N": 1.96, "Ac–N": 2.76, "Nb–S": 2.82}, "neighbours": {"Ac1": "12 N (4 at 2.94 and 8 at 3.00 Å) [AcN₁₂ cuboctahedron]", "Ac2": "4 N at 2.76 Å and 5 S (4 at 3.06 and 1 at 3.17 Å)", "Nb": "5 N (1 at 1.96 and 4 at 2.09 Å) and 1 S at 2.82 Å [NbN₅S octahedron, uneven bonds, angles 85 to 95°]", "N1": "2 Nb at 1.96 Å (180° apart) and 4 Ac at 2.94 Å", "N2": "2 Nb at 2.09 Å (169° apart) and 4 Ac (2 at 2.76 and 2 at 3.00 Å)", "S": "1 Nb at 2.82 Å and 5 Ac (4 at 3.06 and 1 at 3.17 Å)"}, "shortest_distances_of_other_pairs_Å": {"Ac–Nb": 3.54, "Nb–Nb": 3.92, "Ac–Ac": 3.97}, "lowest_mixture_of_other_formulas": [{"formula": "Ac3Nb2N6", "space_group": "I4/mmm", "share_of_atoms": 0.509, "formation_energy_eV_per_atom": -1.492, "structure_is_by_analogy": true}, {"formula": "Ac2S3", "space_group": "Pnma", "share_of_atoms": 0.278, "formation_energy_eV_per_atom": -2.536, "structure_is_by_analogy": true}, {"formula": "Nb3N5", "space_group": "Cmcm", "share_of_atoms": 0.198, "formation_energy_eV_per_atom": -1.075, "structure_is_from": "the Materials Project"}, {"formula": "N2", "space_group": "Pa-3", "share_of_atoms": 0.015, "formation_energy_eV_per_atom": -0.016, "structure_is_from": "the Materials Project"}], "energy_above_that_mixture_meV_per_atom": -103}, "structure": {"cell": {"a": 4.165, "c": 23.845}, "sites": [["Ac", "2a", 0, 0, 0], ["Ac", "4e", 0, 0, 0.1666], ["Nb", "4e", 0, 0, 0.4178], ["N", "2b", 0, 0, 0.5], ["N", "8g", 0, 0.5, 0.0905], ["S", "4e", 0, 0, 0.2993]], "relaxed_in": "r²SCAN", "before_relaxation": {"source": "a calculated one from the Alexandria database", "space_group": "I4/mmm", "cell": {"a": 4.187, "c": 23.892}, "sites": [["Ac", "2a", 0, 0, 0], ["Ac", "4e", 0, 0, 0.1669], ["Nb", "4e", 0, 0, 0.4169], ["N", "2b", 0, 0, 0.5], ["N", "8g", 0, 0.5, 0.0914], ["S", "4e", 0, 0, 0.2989]]}}, "notes_on_the_results": {"notes": ["With a gap as narrow as this crystal's, r²SCAN can put the wrong valley lowest, as it does in Ge.", "Through its 12 N, Ac1 shares faces with 6 Ac and 8 Nb, and corners with 12 Ac. Through its 4 N and 5 S, Ac2 shares faces with 5 Ac and 4 Nb, edges with 4 Ac, and corners with 8 Ac and 1 Nb. Through its 5 N and 1 S, Nb shares faces with 8 Ac, and corners with 1 Ac and 5 Nb (Nb–N–Nb 169 to 180°).", "The formation energy is relative to fcc Ac, bcc Nb, N₂ molecules and orthorhombic S₈.", "No moments survive from a start with parallel spins.", "The band gap is indirect, from the zone-boundary point k = (0.5, 0.5, 0) to Γ. The least direct gap lies at Γ. Here k is in the reciprocal axes of the conventional cell.", "In r²SCAN, a gap as narrow as this crystal's is often half the real one, or less."]}, "run_times": {"relaxation_and_ground_state": ["The learned potential PET-MAD, first guess at the structure, which DFT may not use (12 atoms): 11 s on 4 vCPUs (AMD EPYC).", "r²SCAN single point, 6 runs (12 atoms): from 10 s (72 k-points, light settings) to 55 s (49 k-points, spin-polarised) on 4 vCPUs (Intel Xeon), summing to 2.3 min.", "r²SCAN relaxation (12 atoms, 100 k-points, 7 steps): 96 s on 4 vCPUs (Intel Xeon).", "r²SCAN single point with band energies (12 atoms, 128 k-points, bands at 92 k-points): 7 s on 16 vCPUs (AMD EPYC).", "r²SCAN single point with band energies, 2 runs (12 atoms, 128 k-points): 17 s (bands at 10 k-points) and 21 s (bands at 20 k-points) on 4 vCPUs (Intel Xeon).", "r²SCAN+SOC single point with band energies (12 atoms, 72 k-points, bands at 8 k-points): 35 s on 16 vCPUs (Intel Xeon).", "Together these used 30 vCPU-minutes."]}}